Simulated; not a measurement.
{"formula": "Hf2AuAl3", "space_group": "R-3m", "property": "Bader charges", "method": {"name": "r²SCAN, with Bader's analysis of the density", "program": "our DFT code", "known_error": "In our tests on over 100 crystals, our DFT code's and VASP's mean charges of an element differed by 0.01 e in the median, and by about 0.3 e at most, in perchlorates, where our DFT code's match a calculation with all the electrons."}, "notes": ["A Bader charge is not an oxidation state: in a salt it's usually smaller, and in an alloy it also counts how the atoms share the space.", "Our own script averages the atoms' charges, and gives any maximum of the density on a bond between two like atoms of a non-metal or metalloid to those atoms.", "Electrons between the atoms, as in an electride, count as an atom's unless the density has a maximum there.", "The values leave out spin–orbit coupling."], "caution": "The crystal's structure or ground state is in some doubt; see the notes after the results.", "structure": {"cell": {"a": 5.302, "c": 12.744}, "sites": [["Hf", "6c", 0, 0, 0.3768], ["Au", "3a", 0, 0, 0], ["Al", "9d", 0.5, 0, 0.5]], "relaxed_in": "r²SCAN", "starting_structure": "a calculated one from the Materials Project"}, "values": {"mean_charges_e": {"Hf": 1.1, "Au": -3.1, "Al": 0.3}, "mean_basin_volumes_Å3": {"Hf": 16.8, "Au": 28.9, "Al": 13.7}}, "ground_state": {"method": "r²SCAN", "program": "our DFT code", "energy_above_hull_meV_per_atom": 0, "magnetic_order": "ferromagnetic"}, "notes_on_the_results": {"notes": ["The remaining notes are on the crystal's structure and ground state.", "DFT often gives a metal weak moments that the real one lacks, so this one's may not be real."]}, "run_times": {"this_property": ["Our DFT code, r²SCAN single point with Bader charges (6 atoms, 1,024 k-points, spin-polarised): 49 s on 4 vCPUs (AMD EPYC)."]}}